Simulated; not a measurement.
{"material": "amorphous Fe₆₂B₂₆Nb₁₂", "nominal_atomic_percent": {"B": 26.0, "Fe": 62.0, "Nb": 12.0}, "how_its_cells_were_made": "The learned potential PET-OMat-S 1.0 cooled 4 melts of about 100 atoms (starting temperature 2700 to 3200 K) at 75 to 89 K/ps, with its pressure corrected to DFT's, to 45% of their starting temperature, and then to 300 K in a few ps. VASP, in r²SCAN at one k-point, with collinear spin from a ferromagnetic start, then relaxed each glass's atoms and volume at 0 K. So fast a quench leaves more disorder than a real glass has, and the composition may really crystallise or unmix.", "cell": "Number 3 of 4. One cell's values scatter about the glass's.", "atoms_in_the_cell": {"B": 26, "Fe": 62, "Nb": 12}, "structure": {"method": "A learned potential's quench, relaxed in r²SCAN by VASP.", "cubic_cell_side_angstrom": 10.275, "positions_angstrom": {"B": [[7.36, 8.15, 7.85], [9.15, 8.57, 7.38], [9.89, 5.43, 7.58], [9.35, 6.67, 3.37], [4.16, 8.86, 6.66], [9.47, 7.51, 4.95], [7.04, 6.51, 8.49], [9.82, 3.12, 3.7], [4.04, 3.06, 7.33], [9.02, 3.11, 2.18], [2.04, 9.05, 1.95], [9.47, 0.55, 9.63], [0.18, 9.45, 2.24], [5.18, 3.29, 2.1], [1.18, 3.51, 9.82], [0.02, 2.16, 9.84], [8.78, 2.88, 7.05], [1.28, 7.45, 9.2], [4.26, 4.17, 3.34], [7.14, 5.41, 5.57], [6.52, 1.2, 8.1], [3.83, 0.17, 9.78], [5.91, 6.96, 3.04], [7.51, 0.34, 2.14], [8.57, 0.39, 4.72], [5.41, 4.14, 0.45]], "Fe": [[10.22, 1.19, 7.8], [5.13, 5.62, 9.03], [5.13, 8.28, 4.69], [1.62, 5.09, 1.01], [0.32, 9.26, 8.8], [5.54, 4.35, 6.54], [3.47, 2.28, 3.01], [5.93, 9.8, 6.97], [2.21, 4.54, 3.45], [7.46, 3.34, 5.57], [8.84, 1.52, 1.0], [1.85, 0.34, 3.4], [6.97, 2.86, 1.15], [8.05, 9.91, 8.53], [3.41, 5.11, 7.48], [3.72, 4.58, 1.44], [3.22, 3.76, 9.37], [3.62, 3.58, 5.29], [3.14, 6.64, 10.09], [2.74, 8.54, 5.29], [5.34, 5.54, 4.35], [6.44, 8.8, 2.26], [0.88, 8.48, 3.82], [2.54, 9.95, 7.68], [3.24, 6.19, 5.33], [6.65, 7.9, 10.04], [9.76, 2.13, 5.47], [0.14, 3.49, 8.01], [1.45, 4.6, 6.29], [4.73, 8.8, 8.78], [7.87, 8.98, 5.82], [8.69, 9.31, 0.81], [2.05, 1.48, 9.4], [5.5, 1.09, 2.33], [2.35, 8.98, 10.06], [1.05, 6.34, 4.25], [9.99, 4.88, 2.61], [8.75, 8.93, 3.37], [8.04, 6.95, 1.62], [3.03, 0.55, 1.33], [1.25, 5.46, 8.93], [1.56, 2.44, 4.54], [7.44, 7.1, 4.37], [4.02, 9.62, 3.12], [9.87, 0.97, 3.15], [5.4, 6.32, 1.18], [4.36, 2.24, 0.44], [3.02, 7.45, 7.82], [8.36, 6.7, 6.72], [6.47, 0.09, 4.33], [4.43, 8.76, 0.92], [5.67, 1.97, 6.32], [7.83, 4.64, 7.78], [7.81, 1.97, 3.51], [7.12, 5.19, 10.14], [0.71, 0.23, 0.74], [5.83, 3.14, 8.82], [7.93, 1.08, 6.57], [5.66, 2.82, 4.11], [8.17, 2.26, 8.97], [2.09, 2.2, 6.97], [4.39, 1.26, 8.22]], "Nb": [[9.17, 7.05, 9.19], [5.66, 6.96, 6.73], [9.36, 4.32, 0.21], [1.18, 2.65, 1.72], [6.28, 0.4, 10.24], [9.45, 4.94, 5.24], [3.33, 7.03, 2.74], [0.5, 7.34, 1.31], [3.72, 0.71, 5.38], [7.41, 4.83, 2.94], [0.75, 7.28, 6.75], [0.28, 9.97, 5.79]]}}, "density": {"method": "The volume that VASP's r²SCAN gave after the learned potential's quench.", "known_error": "Against 31 measured amorphous metals it was 3% high on average, and its root-mean-square error in a change was 9%.", "g_per_cm3": 7.44}}